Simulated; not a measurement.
{"formula": "K2MgHfSe4", "space_group": "P2/m", "property": "electric field gradients and quadrupole couplings", "method": {"name": "r²SCAN+rVV10", "program": "dft", "known_error": "In our tests on 74 crystals, 83 quadrupole couplings of various elements lay typically 10% from the measured ones, and within 25% four times in five, though small ones can be far off."}, "notes": ["The gradients are for atoms at rest. Vzz is the tensor's principal value of largest size. A coupling is the size of eQVzz/h, for the isotope's tabulated quadrupole moment Q (Stone, IAEA, INDC(NDS)-0833, 2021). A site's number counts its element's sites in the structure's order.", "Spin–orbit coupling is left out, which can move the gradients at and beside Hf. In our tests it moved some heavy elements' by next to nothing, and Bi's in Bi₂Se₃ by over half.", "The remaining notes are on the crystal's structure and ground state.", "The gap in r²SCAN+rVV10 is typically 20 to 30% too narrow, by our tests.", "With spin–orbit coupling a gap in r²SCAN+rVV10 is usually too narrow, so it needn't be nearer the real one than the gap without."], "caution": "The crystal's structure or ground state is in some doubt; see the notes after the results.", "structure": {"cell": {"a": 6.902, "b": 3.96, "c": 7.836, "beta": 107.08}, "sites": [["K", "1a", 0, 0, 0], ["K", "1e", 0.5, 0.5, 0], ["Mg", "1f", 0, 0.5, 0.5], ["Hf", "1g", 0.5, 0, 0.5], ["Se", "2m", 0.2397, 0, 0.6936], ["Se", "2n", 0.2752, 0.5, 0.3007]], "relaxed_in": "r²SCAN+rVV10", "starting_structure": "a calculated one from the Alexandria database"}, "values": {"sites": {"K1": {"Vzz_1e21_V_per_m2": -1.83, "asymmetry": 0.23, "isotope": "39K", "quadrupole_coupling_size_MHz": 2.67, "highest_NQR_line_MHz": 1.35}, "K2": {"Vzz_1e21_V_per_m2": -2.26, "asymmetry": 0.08, "isotope": "39K", "quadrupole_coupling_size_MHz": 3.3, "highest_NQR_line_MHz": 1.65}, "Mg": {"Vzz_1e21_V_per_m2": 0.69, "asymmetry": 0.1, "Vzz_axis": "towards a neighbouring Se", "isotope": "25Mg", "quadrupole_coupling_size_MHz": 3.31, "highest_NQR_line_MHz": 0.99}, "Hf": {"Vzz_1e21_V_per_m2": -12.3, "asymmetry": 0.05, "isotope": "177Hf", "quadrupole_coupling_size_MHz": 1000, "highest_NQR_line_MHz": 214}, "Se1": {"Vzz_1e21_V_per_m2": 2.63, "asymmetry": 0.15}, "Se2": {"Vzz_1e21_V_per_m2": -6.75, "asymmetry": 0.51}}}, "ground_state": {"method": "r²SCAN+rVV10", "program": "dft", "energy_above_hull_meV_per_atom": 10, "magnetic_order": "none"}, "notes_on_the_results": {"notes": ["The remaining notes are on the crystal's structure and ground state.", "The crystal lies 10 meV per atom above another structure of this formula, one from our own calculations in space group C2/c."]}, "run_times": {"this_property": ["r²SCAN+rVV10 single point with electric field gradients (8 atoms, 200 k-points): 35 s on 4 vCPUs (Intel Xeon)."]}}